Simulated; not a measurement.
{"formula": "Ti2Cr4Ge3C3", "space_group": "C2/c", "property": "plasma frequency and Fermi velocity", "method": {"name": "r²SCAN", "program": "The DFT code and BoltzTraP2 26.3.1", "known_error": "In our tests on 28 metals, its plasma frequencies missed the measured ones by 13% in the median and were mostly too high, most of all in the magnets Fe and FeSn, at 1.7 and 2.6 times the measured."}, "notes": ["BoltzTraP2 interpolated the bands from 4460 irreducible k-points. The sums over the Fermi surface are at 300 K, without spin–orbit coupling. The plasma frequency is Drude's, unscreened. All electrons are taken to have one mean free path λ, which isn't calculated. Correlations that make electrons heavier are left out.", "These are the figures of the magnetic order that is given, and can change much with that order.", "The remaining notes are on the crystal's structure and ground state.", "r²SCAN puts the magnetic metals Cr, Fe and Co too low in energy beside many of their compounds, so one that has been made can seem unstable, most of all where that element is among its competing phases.", "r²SCAN can give a metal moments that are too large, or that the real one lacks, and can choose the wrong order."], "values": {"plasma_frequency_eV": 2.06, "rms_fermi_velocity_1e5_m_per_s": 1.85, "resistivity_times_mean_free_path_1e-16_ohm_m2": 23.7, "lowest_plasma_frequency_eV": 1.54, "highest_plasma_frequency_eV": 2.28, "resistivity_times_mean_free_path_along_best_axis_1e-16_ohm_m2": 19.5, "resistivity_times_mean_free_path_along_worst_axis_1e-16_ohm_m2": 40.9}, "structure": {"cell": {"a": 9.062, "b": 5.23, "c": 12.547, "beta": 103.98}, "sites": [["Ti", "8f", 0.0503, 0.0828, 0.9026], ["Cr", "8f", 0.1116, 0.4155, 0.0845], ["Cr", "8f", 0.2226, 0.417, 0.4154], ["Ge", "4e", 0, 0.5519, 0.25], ["Ge", "8f", 0.1824, 0.099, 0.2496], ["C", "4c", 0.25, 0.25, 0], ["C", "8f", 0.0839, 0.2517, 0.4999]], "relaxed_in": "r²SCAN", "starting_structure": "a calculated one from the Open Quantum Materials Database"}, "ground_state": {"method": "r²SCAN", "program": "dft", "energy_above_hull_meV_per_atom": 4, "magnetic_order": "antiferromagnetic"}, "notes_on_the_results": {"notes": ["The plasma frequency is 2.28 eV along a, 2.27 along b and 1.54 normal to the ab plane, with a root mean square of 2.06. On their own k-mesh, these sums have 0.57 states per eV and atom at the Fermi level.", "The resistivity times λ is 19.5 × 10⁻¹⁶ Ω m² at 2° from a, 19.7 along b and 40.9 at 2° from the normal to the ab plane, with a harmonic mean of 23.7."]}, "run_times": {"this_property": ["r²SCAN single point with band energies, 22 runs (24 atoms, 300 k-points, spin-polarised): from 87 s (bands at 82 k-points) to 12 min (bands at 446 k-points) on 16 vCPUs, summing to 86 min.", "BoltzTraP2, band interpolation and Boltzmann transport, 4 runs (24 atoms, 20 bands): from 4 s (82 irreducible k-points) to 19 s (1,638 irreducible k-points) on 4 vCPUs (AMD EPYC), summing to 35 s.", "BoltzTraP2, band interpolation and Boltzmann transport (24 atoms, 20 bands, 4,460 irreducible k-points): 63 s on 32 vCPUs (AMD EPYC).", "Together these used 24 vCPU-hours."]}}